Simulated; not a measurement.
{"formula": "RbCuCrF6", "space_group": "C2", "property": "electric field gradients and quadrupole couplings", "method": {"name": "r²SCAN+U (U = 3 eV on Cu and 1 eV on Cr)", "program": "dft", "known_error": "In our tests on 74 crystals, none a known magnet or with a U, 83 quadrupole couplings lay typically 10% from the measured ones, but small ones can be far off, and in four salts with nearly degenerate d orbitals Fe's Mössbauer splittings were mostly 1.6 to 3 times too large."}, "notes": ["The gradients are for atoms at rest. Vzz is the tensor's principal value of largest size. A coupling is the size of eQVzz/h, for the isotope's tabulated quadrupole moment Q (Stone, IAEA, INDC(NDS)-0833, 2021). A site's number counts its element's sites in the structure's order.", "The gradients are those of the magnetic state, whose order, uneven filling of the orbitals or slight distortion can give a site a gradient or an asymmetry that the structure's symmetry forbids. Where it makes a site's atoms differ, the largest is given. An NQR line leaves out the hyperfine field of that order, which would split it.", "The remaining notes are on the crystal's structure and ground state.", "The crystal's structure is within 0.1 Å of space group Imm2.", "In our tests on five chlorides and bromides, the gap in r²SCAN with a U was up to 1.5 eV too narrow. We have tested no fluoride, whose gap may be several eV too narrow.", "r²SCAN+U can choose the wrong magnetic order, or give one to a crystal that really has none."], "caution": "Some of these results are doubtful; see the notes after them.", "structure": {"cell": {"a": 10.084, "b": 10.533, "c": 6.972, "beta": 133.32}, "sites": [["Rb", "2a", 0, 0, 0], ["Rb", "2b", 0, 0.2652, 0.5], ["Cu", "4c", 0.0001, 0.6641, 0.2524], ["Cr", "4c", 0.2494, 0.9177, 0.749], ["F", "2a", 0, 0.3649, 0], ["F", "2a", 0, 0.728, 0], ["F", "2b", 0, 0.595, 0.5], ["F", "2b", 0, 0.9742, 0.5], ["F", "4c", 0.2034, 0.7955, 0.8981], ["F", "4c", 0.2068, 0.7994, 0.5067], ["F", "4c", 0.2122, 0.5429, 0.405], ["F", "4c", 0.2147, 0.5393, 0.018]], "relaxed_in": "r²SCAN+U (U = 3 eV on Cu and 1 eV on Cr)", "starting_structure": "a calculated one from the Materials Project"}, "values": {"sites": {"Rb1": {"Vzz_1e21_V_per_m2": 1.1, "asymmetry": 0.84, "isotope": "87Rb", "quadrupole_coupling_size_MHz": 3.56, "highest_NQR_line_MHz": 1.98}, "Rb2": {"Vzz_1e21_V_per_m2": 1.75, "asymmetry": 0.92, "isotope": "87Rb", "quadrupole_coupling_size_MHz": 5.65, "highest_NQR_line_MHz": 3.2}, "Cu": {"Vzz_1e21_V_per_m2": 28.2, "asymmetry": 0.19, "Vzz_axis": "towards a neighbouring F", "isotope": "63Cu", "quadrupole_coupling_size_MHz": 150, "highest_NQR_line_MHz": 75.5}, "Cr": {"Vzz_1e21_V_per_m2": 3.4, "asymmetry": 0.26, "isotope": "53Cr", "quadrupole_coupling_size_MHz": 12.3, "highest_NQR_line_MHz": 6.23}, "F1": {"Vzz_1e21_V_per_m2": 11.3, "asymmetry": 0.25}, "F2": {"Vzz_1e21_V_per_m2": 12.3, "asymmetry": 0.42}, "F3": {"Vzz_1e21_V_per_m2": 11.3, "asymmetry": 0.62}, "F4": {"Vzz_1e21_V_per_m2": 10.7, "asymmetry": 0.35}, "F5": {"Vzz_1e21_V_per_m2": 8.83, "asymmetry": 0.47}, "F6": {"Vzz_1e21_V_per_m2": 8.42, "asymmetry": 0.46}, "F7": {"Vzz_1e21_V_per_m2": 8.74, "asymmetry": 0.54}, "F8": {"Vzz_1e21_V_per_m2": 8.47, "asymmetry": 0.49}}}, "ground_state": {"method": "r²SCAN+U", "program": "dft", "energy_above_hull_meV_per_atom": 16, "magnetic_order": "antiferromagnetic"}, "notes_on_the_results": {"notes": ["By Löwdin's projections, Cu's d orbitals hold 9.13 electrons, and dxy + dx²−y² − (dxz + dyz)/2 − dz² is +0.81, with z along the axis of Vzz. These counts move charge from anions to cations, so they compare only between sites with like neighbours, and to about 0.03 electron. A positive imbalance makes Vzz more positive, but uneven p orbitals, which aren't counted, often outweigh it.", "Where the asymmetry is near 1, Vzz's sign and axis say little.", "The remaining notes are on the crystal's structure and ground state.", "The crystal's relaxation began in space group Imma with 18 atoms in the primitive cell, and didn't keep that symmetry.", "The crystal lies 16 meV per atom above another structure of this formula, one built by analogy with a form of KCuCrF₆, in space group Pnma.", "The electrons with a U may settle in several states, and this is the lowest that a search found in this cell."]}, "run_times": {"this_property": ["r²SCAN+U single point with electric field gradients (36 atoms, 96 k-points, spin-polarised): 3.6 min on 16 vCPUs (Intel Xeon).", "r²SCAN+U single point (36 atoms, 96 k-points, spin-polarised): 2.2 min on 16 vCPUs (AMD EPYC).", "Together these used 94 vCPU-minutes."]}}